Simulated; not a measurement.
{"material": "In₀.₃₁₂₅Ga₀.₆₈₇₅P/Ge on In₀.₃₁₂₅Ga₀.₆₈₇₅P(110)", "family": "junctions between semiconductors of different families", "design": {"substrate": "In0.3125Ga0.6875P", "face": "110", "first": "In0.3125Ga0.6875P", "second": "Ge"}, "junction": "In₀.₃₁₂₅Ga₀.₆₈₇₅P/Ge on In₀.₃₁₂₅Ga₀.₆₈₇₅P(110)", "substrate": "In0.3125Ga0.6875P", "face": "110", "method": "VASP. Each layer is strained to the substrate's lattice and relaxed in r²SCAN+rVV10. Its band edges are HSE06's, plus the shift that spin–orbit coupling gives the valence edge in r²SCAN. A superlattice of the two, relaxed in r²SCAN, lines them up. An alloy's conduction edge is the centre of its lowest unfolded valley. Its valence edge comes from the centre of its cell's three top levels, split again by the standard three-band formula, with its parents' calculated splitting under this strain and the cell's own strength of spin–orbit coupling.", "check_against_measurements": {"summary": "Against 14 measured junctions between families, the barrier for holes missed by 0.38 eV on average and by up to 0.75. Ten have germanium or its tin alloy as one side, six of them from one laboratory, and all ten steps came out too large in size. Only two join a III–V to a II–VI, and both came out about 0.2 eV too small. The other two, with silicon and copper chloride, came out 0.6 eV too small, and silicon-rich layers were left out of these rules after that was seen. Ten were measured on (001), where the offset depends on the interface's make-up, and all were calculated on (110). Barriers for electrons missed by 0.34 on average, their changes were no better than predicting none, and the gaps weren't scored.", "properties": {"barrier for holes": {"bar": "missed, with values 0.38 eV off on average against a bar of 0.34, though its error in a change is 0.17 where predicting no change has 0.49", "least_change_taken_as_resolved": "0.65 eV"}}, "failed": {"barrier for electrons": "an error in a change of 0.34 eV, against a bar of 0.17 and 0.33 for predicting no change"}}, "limits": "The atoms are at rest and the interfaces abrupt. Each layer is taken as coherent and uniform, whether or not it could be grown so. This method's gaps are mostly too small, by up to about 0.3 eV in cubic III–V compounds, 0.5 in cubic II–VI ones and 0.9 in ZnO, so it can close a narrow gap that is really open. Real interfaces between families mix and dope each other, which is left out. Against the centre of the top levels in cells of 256 atoms, in r²SCAN without spin–orbit coupling, an alloy's valence edge was mostly within 0.04 eV, but up to 0.12 too low in alloys of very unlike anions, whose highest, partly localised level lay up to 0.18 above it. The small cell also mixes the valleys, so the conduction edge can lie 0.3 eV above the cell's lowest level, and is then uncertain by about 0.1.", "definition": "A barrier is the step in energy that a carrier meets in passing from the first layer into the second, as the mean of the superlattice's two interfaces. For electrons it is the second layer's conduction edge less the first's, and for holes the first layer's valence edge less the second's.", "barriers_eV": {"HSE06": {"electrons": -0.428, "holes": -1.042}, "HSE06 with spin–orbit coupling": {"electrons": -0.428, "holes": -1.104}}, "alignment_as_calculated": "of type I, with both carriers in the second layer, though its smaller barrier is near enough to zero for the method's error to change the type", "first_layer": {"material": "In0.3125Ga0.6875P", "cell": "one special quasirandom structure of 32 atoms", "unstrained_a_by_Vegards_law_A": 5.576, "mean_strain_in_plane_percent": 0.0, "strain_along_growth_axis_percent": -0.03, "mean_tensile_stress_in_plane_GPa": -0.0, "mean_bond_lengths_A": {"Ga–P": 2.373, "In–P": 2.512}, "band_gap_eV": {"HSE06": 2.177, "HSE06 with spin–orbit coupling": 2.149}, "HSE06_valleys_above_conduction_edge_eV": {"Γ": [0.0], "Δ": [0.1, 0.1, 0.02], "X": [0.1, 0.1, 0.03], "L": [0.15, 0.13, 0.13, 0.12]}, "splitting_of_top_two_valence_bands_from_its_parents_under_this_strain_eV": 0.0, "small_cells_own_highest_level_above_the_valence_edge_eV": 0.019, "structure_before_relaxing": {"cell_A": [[7.886, 0.0, 0.0], [0.0, 11.152, 0.0], [0.0, 0.0, 7.886]], "symbols": ["In", "P", "Ga", "P", "In", "P", "In", "P", "Ga", "P", "In", "P", "Ga", "P", "Ga", "P", "In", "P", "Ga", "P", "Ga", "P", "Ga", "P", "Ga", "P", "Ga", "P", "Ga", "P", "Ga", "P"], "positions_A": [[0.0, 0.0, 0.986], [0.0, 1.394, 2.957], [1.971, 2.788, 2.957], [1.971, 4.182, 0.986], [0.0, 0.0, 4.929], [0.0, 1.394, 6.9], [1.971, 2.788, 6.9], [1.971, 4.182, 4.929], [0.0, 5.576, 0.986], [0.0, 6.97, 2.957], [1.971, 8.364, 2.957], [1.971, 9.758, 0.986], [0.0, 5.576, 4.929], [0.0, 6.97, 6.9], [1.971, 8.364, 6.9], [1.971, 9.758, 4.929], [3.943, 0.0, 0.986], [3.943, 1.394, 2.957], [5.914, 2.788, 2.957], [5.914, 4.182, 0.986], [3.943, 0.0, 4.929], [3.943, 1.394, 6.9], [5.914, 2.788, 6.9], [5.914, 4.182, 4.929], [3.943, 5.576, 0.986], [3.943, 6.97, 2.957], [5.914, 8.364, 2.957], [5.914, 9.758, 0.986], [3.943, 5.576, 4.929], [3.943, 6.97, 6.9], [5.914, 8.364, 6.9], [5.914, 9.758, 4.929]]}, "structure_after_relaxing": {"cell_A": [[7.886, 0.0, 0.0], [0.0, 11.152, 0.0], [0.0, 0.0, 7.883]], "symbols": ["In", "P", "Ga", "P", "In", "P", "In", "P", "Ga", "P", "In", "P", "Ga", "P", "Ga", "P", "In", "P", "Ga", "P", "Ga", "P", "Ga", "P", "Ga", "P", "Ga", "P", "Ga", "P", "Ga", "P"], "positions_A": [[-0.04, -0.001, 0.995], [0.005, 1.577, 2.958], [1.991, 2.878, 2.976], [1.982, 4.293, 1.078], [-0.031, -0.001, 4.921], [-0.107, 1.51, 6.9], [1.995, 2.864, 6.885], [1.973, 4.317, 4.839], [-0.036, 5.575, 0.984], [-0.106, 6.884, 2.968], [1.984, 8.29, 2.976], [1.969, 9.667, 0.886], [-0.034, 5.577, 4.925], [0.001, 6.941, 6.88], [1.99, 8.291, 6.875], [2.07, 9.761, 5.021], [3.979, -0.0, 0.992], [3.944, 1.483, 3.051], [5.898, 2.866, 2.974], [5.895, 4.187, 0.971], [3.984, -0.002, 4.926], [4.055, 1.415, 6.804], [5.894, 2.864, 6.881], [5.911, 4.211, 4.941], [3.971, 5.574, 0.984], [4.045, 6.861, 2.957], [5.895, 8.278, 2.973], [5.912, 9.553, 0.998], [3.974, 5.575, 4.927], [3.943, 6.917, 6.894], [5.897, 8.28, 6.879], [5.825, 9.645, 4.911]]}}, "second_layer": {"material": "Ge", "cell": "four atoms", "unstrained_a_by_Vegards_law_A": 5.65, "mean_strain_in_plane_percent": -1.31, "strain_along_growth_axis_percent": 0.61, "mean_tensile_stress_in_plane_GPa": -2.5, "mean_bond_lengths_A": {"Ge–Ge": 2.43}, "band_gap_eV": {"HSE06": 0.708, "HSE06 with spin–orbit coupling": 0.617}, "HSE06_valleys_above_conduction_edge_eV": {"L": [0.23, 0.23, 0.0, 0.0], "Δ": [0.28, 0.28, 0.16], "X": [0.48, 0.48, 0.24], "Γ": [0.32]}, "r2SCAN_splitting_of_top_two_valence_bands_eV": 0.09, "structure_before_relaxing": {"cell_A": [[3.943, 0.0, 0.0], [0.0, 5.576, 0.0], [0.0, 0.0, 4.027]], "symbols": ["Ge", "Ge", "Ge", "Ge"], "positions_A": [[0.0, 0.0, 1.007], [0.0, 1.394, 3.02], [1.971, 2.788, 3.02], [1.971, 4.182, 1.007]]}, "structure_after_relaxing": {"cell_A": [[3.943, 0.0, 0.0], [0.0, 5.576, 0.0], [0.0, 0.0, 4.02]], "symbols": ["Ge", "Ge", "Ge", "Ge"], "positions_A": [[0.0, 0.007, 1.005], [-0.0, 1.387, 3.015], [1.971, 2.795, 3.015], [1.971, 4.175, 1.005]]}}, "superlattice_before_relaxing": {"cell_A": [[7.886, 0.0, 0.0], [0.0, 11.152, 0.0], [0.0, 0.0, 31.844]], "symbols": ["In", "P", "Ga", "P", "In", "P", "In", "P", "Ga", "P", "In", "P", "Ga", "P", "Ga", "P", "In", "P", "Ga", "P", "Ga", "P", "Ga", "P", "Ga", "P", "Ga", "P", "Ga", "P", "Ga", "P", "In", "P", "Ga", "P", "In", "P", "In", "P", "Ga", "P", "In", "P", "Ga", "P", "Ga", "P", "In", "P", "Ga", "P", "Ga", "P", "Ga", "P", "Ga", "P", "Ga", "P", "Ga", "P", "Ga", "P", "Ge", "Ge", "Ge", "Ge", "Ge", "Ge", "Ge", "Ge", "Ge", "Ge", "Ge", "Ge", "Ge", "Ge", "Ge", "Ge", "Ge", "Ge", "Ge", "Ge", "Ge", "Ge", "Ge", "Ge", "Ge", "Ge", "Ge", "Ge", "Ge", "Ge", "Ge", "Ge", "Ge", "Ge", "Ge", "Ge", "Ge", "Ge", "Ge", "Ge", "Ge", "Ge", "Ge", "Ge", "Ge", "Ge", "Ge", "Ge", "Ge", "Ge", "Ge", "Ge", "Ge", "Ge", "Ge", "Ge", "Ge", "Ge", "Ge", "Ge", "Ge", "Ge", "Ge", "Ge"], "positions_A": [[7.846, 11.151, 0.995], [0.005, 1.577, 2.958], [1.991, 2.878, 2.976], [1.982, 4.293, 1.078], [7.855, 11.151, 4.921], [7.778, 1.51, 6.9], [1.995, 2.864, 6.885], [1.973, 4.317, 4.839], [7.85, 5.575, 0.984], [7.779, 6.884, 2.968], [1.984, 8.29, 2.976], [1.969, 9.667, 0.886], [7.852, 5.577, 4.925], [0.001, 6.941, 6.88], [1.99, 8.291, 6.875], [2.07, 9.761, 5.021], [3.979, 11.152, 0.992], [3.944, 1.483, 3.051], [5.898, 2.866, 2.974], [5.895, 4.187, 0.971], [3.984, 11.15, 4.926], [4.055, 1.415, 6.804], [5.894, 2.864, 6.881], [5.911, 4.211, 4.941], [3.971, 5.574, 0.984], [4.045, 6.861, 2.957], [5.895, 8.278, 2.973], [5.912, 9.553, 0.998], [3.974, 5.575, 4.927], [3.943, 6.917, 6.894], [5.897, 8.28, 6.879], [5.825, 9.645, 4.911], [7.846, 11.151, 8.878], [0.005, 1.577, 10.841], [1.991, 2.878, 10.859], [1.982, 4.293, 8.961], [7.855, 11.151, 12.804], [7.778, 1.51, 14.783], [1.995, 2.864, 14.768], [1.973, 4.317, 12.722], [7.85, 5.575, 8.867], [7.779, 6.884, 10.851], [1.984, 8.29, 10.859], [1.969, 9.667, 8.769], [7.852, 5.577, 12.808], [0.001, 6.941, 14.763], [1.99, 8.291, 14.758], [2.07, 9.761, 12.904], [3.979, 11.152, 8.875], [3.944, 1.483, 10.934], [5.898, 2.866, 10.857], [5.895, 4.187, 8.854], [3.984, 11.15, 12.809], [4.055, 1.415, 14.687], [5.894, 2.864, 14.764], [5.911, 4.211, 12.824], [3.971, 5.574, 8.867], [4.045, 6.861, 10.84], [5.895, 8.278, 10.856], [5.912, 9.553, 8.881], [3.974, 5.575, 12.81], [3.943, 6.917, 14.777], [5.897, 8.28, 14.762], [5.825, 9.645, 12.794], [0.0, 0.007, 16.771], [0.0, 1.387, 18.781], [1.971, 2.795, 18.781], [1.971, 4.175, 16.771], [0.0, 0.007, 20.79], [0.0, 1.387, 22.8], [1.971, 2.795, 22.8], [1.971, 4.175, 20.79], [0.0, 0.007, 24.81], [0.0, 1.387, 26.82], [1.971, 2.795, 26.82], [1.971, 4.175, 24.81], [0.0, 0.007, 28.83], [0.0, 1.387, 30.839], [1.971, 2.795, 30.839], [1.971, 4.175, 28.83], [0.0, 5.583, 16.771], [0.0, 6.963, 18.781], [1.971, 8.371, 18.781], [1.971, 9.751, 16.771], [0.0, 5.583, 20.79], [0.0, 6.963, 22.8], [1.971, 8.371, 22.8], [1.971, 9.751, 20.79], [0.0, 5.583, 24.81], [0.0, 6.963, 26.82], [1.971, 8.371, 26.82], [1.971, 9.751, 24.81], [0.0, 5.583, 28.83], [0.0, 6.963, 30.839], [1.971, 8.371, 30.839], [1.971, 9.751, 28.83], [3.943, 0.007, 16.771], [3.943, 1.387, 18.781], [5.914, 2.795, 18.781], [5.914, 4.175, 16.771], [3.943, 0.007, 20.79], [3.943, 1.387, 22.8], [5.914, 2.795, 22.8], [5.914, 4.175, 20.79], [3.943, 0.007, 24.81], [3.943, 1.387, 26.82], [5.914, 2.795, 26.82], [5.914, 4.175, 24.81], [3.943, 0.007, 28.83], [3.943, 1.387, 30.839], [5.914, 2.795, 30.839], [5.914, 4.175, 28.83], [3.943, 5.583, 16.771], [3.943, 6.963, 18.781], [5.914, 8.371, 18.781], [5.914, 9.751, 16.771], [3.943, 5.583, 20.79], [3.943, 6.963, 22.8], [5.914, 8.371, 22.8], [5.914, 9.751, 20.79], [3.943, 5.583, 24.81], [3.943, 6.963, 26.82], [5.914, 8.371, 26.82], [5.914, 9.751, 24.81], [3.943, 5.583, 28.83], [3.943, 6.963, 30.839], [5.914, 8.371, 30.839], [5.914, 9.751, 28.83]]}, "superlattice_after_relaxing": {"cell_A": [[7.886, 0.0, 0.0], [0.0, 11.152, 0.0], [0.0, 0.0, 31.844]], "symbols": ["In", "P", "Ga", "P", "In", "P", "In", "P", "Ga", "P", "In", "P", "Ga", "P", "Ga", "P", "In", "P", "Ga", "P", "Ga", "P", "Ga", "P", "Ga", "P", "Ga", "P", "Ga", "P", "Ga", "P", "In", "P", "Ga", "P", "In", "P", "In", "P", "Ga", "P", "In", "P", "Ga", "P", "Ga", "P", "In", "P", "Ga", "P", "Ga", "P", "Ga", "P", "Ga", "P", "Ga", "P", "Ga", "P", "Ga", "P", "Ge", "Ge", "Ge", "Ge", "Ge", "Ge", "Ge", "Ge", "Ge", "Ge", "Ge", "Ge", "Ge", "Ge", "Ge", "Ge", "Ge", "Ge", "Ge", "Ge", "Ge", "Ge", "Ge", "Ge", "Ge", "Ge", "Ge", "Ge", "Ge", "Ge", "Ge", "Ge", "Ge", "Ge", "Ge", "Ge", "Ge", "Ge", "Ge", "Ge", "Ge", "Ge", "Ge", "Ge", "Ge", "Ge", "Ge", "Ge", "Ge", "Ge", "Ge", "Ge", "Ge", "Ge", "Ge", "Ge", "Ge", "Ge", "Ge", "Ge", "Ge", "Ge", "Ge", "Ge"], "positions_A": [[7.855, 11.121, 0.96], [0.004, 1.459, 2.989], [1.993, 2.743, 2.962], [1.979, 4.124, 1.013], [7.853, 11.019, 4.939], [7.778, 1.379, 6.922], [1.995, 2.734, 6.865], [1.973, 4.2, 4.819], [7.866, 5.465, 1.019], [7.786, 6.756, 3.006], [1.988, 8.158, 2.981], [1.97, 9.617, 0.936], [7.855, 5.459, 4.958], [0.003, 6.823, 6.904], [1.992, 8.172, 6.885], [2.072, 9.634, 5.026], [3.969, 11.126, 1.004], [3.944, 1.367, 3.111], [5.898, 2.734, 3.002], [5.905, 4.094, 1.015], [3.984, 11.023, 4.962], [4.058, 1.289, 6.836], [5.898, 2.739, 6.888], [5.913, 4.095, 4.957], [3.959, 5.464, 0.986], [4.039, 6.719, 2.98], [5.892, 8.139, 2.977], [5.911, 9.529, 1.067], [3.974, 5.455, 4.955], [3.943, 6.798, 6.916], [5.899, 8.157, 6.882], [5.823, 9.515, 4.914], [7.847, 11.035, 8.916], [0.006, 1.468, 10.883], [1.991, 2.772, 10.853], [1.983, 4.165, 8.944], [7.854, 11.034, 12.844], [7.789, 1.35, 14.879], [2.001, 2.741, 14.782], [1.972, 4.185, 12.726], [7.855, 5.45, 8.877], [7.78, 6.752, 10.862], [1.985, 8.159, 10.857], [1.97, 9.549, 8.778], [7.852, 5.449, 12.824], [0.002, 6.93, 14.71], [1.992, 8.281, 14.783], [2.071, 9.66, 12.874], [3.978, 11.036, 8.916], [3.946, 1.383, 10.967], [5.902, 2.758, 10.856], [5.899, 4.067, 8.855], [3.985, 11.028, 12.824], [4.046, 1.256, 14.746], [5.891, 2.732, 14.791], [5.915, 4.067, 12.835], [3.971, 5.448, 8.879], [4.046, 6.726, 10.858], [5.896, 8.146, 10.832], [5.912, 9.435, 8.875], [3.977, 5.443, 12.835], [3.944, 6.9, 14.743], [5.898, 8.279, 14.739], [5.825, 9.545, 12.732], [-0.02, 0.039, 16.799], [-0.003, 1.505, 18.757], [1.969, 2.926, 18.793], [1.979, 4.316, 16.807], [0.002, 0.141, 20.777], [-0.001, 1.521, 22.779], [1.972, 2.925, 22.822], [1.972, 4.286, 20.808], [-0.003, 0.13, 24.771], [-0.002, 1.495, 26.778], [1.971, 2.905, 26.838], [1.972, 4.301, 24.833], [-0.0, 0.133, 28.789], [-0.01, 1.52, 30.766], [1.97, 2.916, 30.828], [1.971, 4.321, 28.831], [-0.019, 5.686, 16.729], [-0.007, 7.095, 18.739], [1.967, 8.509, 18.775], [1.97, 9.786, 16.707], [0.002, 5.698, 20.749], [-0.001, 7.079, 22.769], [1.971, 8.49, 22.792], [1.969, 9.877, 20.787], [-0.002, 5.711, 24.796], [-0.0, 7.102, 26.802], [1.97, 8.511, 26.817], [1.97, 9.877, 24.797], [0.001, 5.725, 28.806], [-0.002, 6.954, 30.904], [1.968, 8.376, 30.814], [1.968, 9.862, 28.853], [3.962, 0.036, 16.747], [3.945, 1.509, 18.72], [5.916, 2.93, 18.756], [5.902, 4.243, 16.702], [3.94, 0.139, 20.75], [3.942, 1.516, 22.767], [5.912, 2.927, 22.797], [5.912, 4.292, 20.778], [3.943, 0.13, 24.77], [3.942, 1.491, 26.787], [5.912, 2.907, 26.828], [5.912, 4.298, 24.817], [3.941, 0.13, 28.807], [3.95, 1.519, 30.793], [5.913, 2.923, 30.807], [5.911, 4.333, 28.817], [3.96, 5.694, 16.77], [3.949, 7.112, 18.76], [5.918, 8.509, 18.794], [5.915, 9.749, 16.708], [3.94, 5.7, 20.757], [3.942, 7.079, 22.774], [5.913, 8.492, 22.801], [5.915, 9.887, 20.797], [3.943, 5.712, 24.798], [3.94, 7.104, 26.799], [5.913, 8.509, 26.846], [5.913, 9.872, 24.816], [3.938, 5.727, 28.801], [3.942, 6.965, 30.892], [5.915, 8.377, 30.867], [5.915, 9.866, 28.89]]}, "run_times": ["r²SCAN+rVV10 relaxation of a strained layer in VASP, 2 runs (4 to 32 atoms): 151 to 1,666 s each on 16 vCPUs (AMD EPYC, Intel Xeon).", "r²SCAN and HSE06 levels of a strained layer in VASP, 2 runs (4 to 32 atoms): 187 to 1,214 s each on 16 vCPUs (Intel Xeon).", "r²SCAN levels of a strained layer, without and with spin–orbit coupling, in VASP, 2 runs (4 to 32 atoms): 48 to 573 s each on 16 vCPUs (AMD EPYC, Intel Xeon).", "r²SCAN relaxation of the superlattice in VASP (128 atoms): 2,949 s on 60 vCPUs (Intel Xeon)."]}